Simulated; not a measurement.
{"formula": "PdS2", "space_group": "C2/m", "property": "dielectric response", "method": {"name": "r²SCAN perturbation theory for the field, and r²SCAN+rVV10 finite displacements for the vibrations, at 0 K", "program": "dft", "known_error": "In our tests against measurements, in r²SCAN, electronic permittivities over 5, in transition metals' compounds, were typically 16% too high (12 crystals), and static ones under 20 in those compounds were 13% off (10, mostly measured at room temperature)."}, "notes": ["The indices and the reflectance, at normal incidence, hold well below the gap and above the vibrations, and the polarisability is by Clausius and Mossotti's relation. A single permittivity is a mean over directions, and the single index and the reflectance follow from the mean electronic permittivity. The principal indices are listed lowest first, and the birefringence is their spread.", "Tensors have x along a and y in the plane of a and b, and a Born tensor is that of the atom at its site's listed position, with a row for each direction of the field. An element's sites are numbered in the structure's order.", "The listed frequencies are harmonic, at Γ and transverse, with each degenerate set given once. Stability away from Γ wasn't calculated."], "caution": "Some of these results are doubtful; see the notes after them.", "structure": {"cell": {"a": 22.375, "b": 3.468, "c": 4.369, "beta": 92.12}, "sites": [["Pd", "2a", 0, 0, 0], ["Pd", "4i", 0.3317, 0, 0.4786], ["S", "4i", 0.1375, 0, 0.8437], ["S", "4i", 0.2013, 0, 0.2077], ["S", "4i", 0.4685, 0, 0.6698]], "relaxed_in": "r²SCAN+rVV10", "starting_structure": "a calculated one from the Alexandria database"}, "values": {"static_permittivity": 18.1, "electronic_permittivity": 16.6, "ionic_permittivity": 1.6, "refractive_index": 4.07, "principal_refractive_indices": [3.066, 4.43, 4.541], "birefringence": 1.475, "reflectance_below_the_gap": 0.366, "electronic_polarisability_Å3_per_formula_unit": 11.3, "static_permittivity_tensor": [[9.8, 0, -0.31], [0, 24.3, 0], [-0.31, 0, 20.3]], "electronic_permittivity_tensor": [[9.42, 0, -0.42], [0, 20.6, 0], [-0.42, 0, 19.6]], "born_charges_e": [{"site": "Pd1", "mean": 1.49, "tensor": [[0.5, 0, -0.15], [0, 3.55, 0], [0.83, 0, 0.43]]}, {"site": "Pd2", "mean": 1.48, "tensor": [[0.26, 0, 0.03], [0, 3.59, 0], [-0.92, 0, 0.6]]}, {"site": "S1", "mean": -1.03, "tensor": [[-0.69, 0, -0.12], [0, -1.85, 0], [0.35, 0, -0.55]]}, {"site": "S2", "mean": -0.44, "tensor": [[0.45, 0, 0.27], [0, -1.75, 0], [0.83, 0, -0.03]]}, {"site": "S3", "mean": -0.76, "tensor": [[-0.27, 0, -0.1], [0, -1.77, 0], [-0.68, 0, -0.24]]}], "infrared_active_frequencies_cm-1": [11, 41, 50, 164, 193, 275, 283, 283, 292, 293, 296, 415], "permittivity_that_each_adds": [0.01, 0.06, 0.0, 0.03, 0.15, 1.19, 0.06, 0.03, 0.02, 0.01, 0.02, 0.02], "other_optical_frequencies_cm-1": [36, 47, 64, 194, 281, 286, 291, 295, 302, 311, 427, 448], "highest_polar_longitudinal_frequency_cm-1": 416}, "measured": ["Measured on PdS2 (Pbca): highest zone-centre phonon 482 cm⁻¹ (film, 10 nm, polarized Raman)."], "ground_state": {"method": "r²SCAN+rVV10", "program": "dft", "energy_above_hull_meV_per_atom": 57, "magnetic_order": "none"}, "notes_on_the_results": {"notes": ["Light that passes straight through the layers has indices of 4.430 and 4.541, which differ by 0.111. The least direct gap is only 0.51 eV in r²SCAN+rVV10, whose gaps are usually too narrow, so the electronic permittivity and the figures that grow with it may be too large. In our tests r²SCAN's ε∞ was 7% above measurement in GaAs, but 29% in Cu₂O, whose band edge has d states.", "For a field straight across the layers the static permittivity is 9.79. Of the 1.60 that the ions add to the mean permittivity, 1.19 comes from the vibration at 275 cm⁻¹ (kinetic energy 63% S and 37% Pd) and 0.15 from that at 193 cm⁻¹ (80% S and 20% Pd). The polar vibrations' mean frequency, weighted by what each adds and taken over inverse squares, is 259 cm⁻¹. That leaves out those under 164 cm⁻¹, which together add only 0.07.", "The lowest optical vibration's kinetic energy is 64% Pd and 36% S, and the highest one's 100% S.", "The lowest frequency is too near zero to tell whether the crystal would distort, since for such a vibration a real one under 20 cm⁻¹ can't be told from an imaginary one.", "With so narrow a gap the electronic permittivity can be far off.", "The structure's symmetry forbids piezoelectricity.", "The remaining notes are on the crystal's structure and ground state.", "The crystal lies 57 meV per atom above another structure of this formula, a measured one (COD 2310589) in space group Pbca.", "In r²SCAN+rVV10, a gap as narrow as this crystal's is often half the real one, or less."]}, "run_times": {"this_property": ["r²SCAN+rVV10 finite-difference Γ-point phonons with their ground state (9 atoms, 256 k-points): 78 s on 16 vCPUs (AMD EPYC).", "r²SCAN DFPT permittivity and Born charges with their ground state (9 atoms, 256 k-points, further k-points of its own for the field's response): 67 s on 16 vCPUs (AMD EPYC).", "Together these used 39 vCPU-minutes."]}}